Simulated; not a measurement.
{"material": "Ia-3 Lu₂O₃(110) on Fm-3m Au(110)", "what": "A dielectric film's permittivity, and the inverse capacitance of its ideal interface, calculated in r²SCAN+rVV10", "check_against_measurements": "The interface capacitance from this method failed its check against measurements, so it is only an ideal, abrupt interface's and shouldn't be taken for a real device's. On six measured capacitors it did worse than guessing, being about 60 m²/F too low for two of amorphous Al₂O₃, for which sapphire stood in, and from 7 too low to 9 too high for the others. The permittivities were far better than guessing, but also missed the bars that were set beforehand: the static one through a few crystals with soft modes, and the electronic one narrowly.", "cell": {"method": "Both lattices are from r²SCAN+rVV10 in VASP, and the electrode is strained to fit the film. This is the pair's smallest fit, whose faces needn't be those that would grow. The learned potential PET-MAD, with D3's dispersion, relaxed 32 placings and chose the endings and how the two lie. r²SCAN+rVV10 in our DFT code then relaxed the stack to 0.01 eV/Å, within any symmetry that it nearly had, and with the electrode's last 3 Å held where that potential left it. The DFT runs have no spin. It wasn't searched for unstable modes, and nothing tests whether the two would react.", "film": {"bulk_lattice_lengths_A": [10.239, 10.239, 10.239], "atoms": 140, "thickness_between_outer_atoms_A": 24.4, "plane_at_the_interface_before_relaxing": "4 Lu and 6 O"}, "electrode": {"bulk_lattice_lengths_A": [4.112, 4.112, 4.112], "atoms": 42, "thickness_between_outer_atoms_A": 8.4, "plane_at_the_interface_before_relaxing": "6 Au", "strain_in_the_plane": "+1.7% and +1.7%"}, "shortest_distance_across": "2.27 Å, from the electrode's Au to the film's O"}, "definitions": "The permittivity is along the film's normal. For a film of thickness t, 1/C per area is t/(ε ε₀) plus this one interface's inverse capacitance, and a capacitor's other interface adds its own. t counts from where the film would begin if all its atoms had the density of its middle, and each Å by which that plane is moved into the film adds 11.29/ε m²/F. A negative value only means that the film acts thinner than t. The added oxide thickness is the same quantity in Å of SiO₂. The electrode's imperfect screening is included. A small part of that, the Fermi level's rise within its bands, was worked out from its levels outside the program. Here t counts from 1.15 Å above the electrode's highest atom. Our DFT code's own output counts t from the input's dielectric_boundary, midway between the two sides, and lacks that small part, so it prints another value.", "with_relaxed_ions": {"method": "r²SCAN+rVV10, on 3×3 k-points with 0.15 eV of Gaussian smearing. A charged sheet over the film draws in 3×10¹² electrons per cm², and the values come from a straight line through the potential's change in the film. The ions relax in its field, at 0 K, with the film free along its normal and in shear but clamped in its plane. Constant forces cancel those that the first relaxation left.", "program": "Our DFT code (PAW, 500 eV)", "known_error": "The permittivity was a median of 4% from measurements at room temperature, on 39 crystals, but four of the five measured above 30 came out 18 to 110% too high. The inverse capacitance failed its check, and in trials on about 40 stacks a thicker film, a tighter relaxation or an electrode's finer k-mesh moved it by up to 0.8 m²/F, but for one that then fell into another structure.", "errors_from_the_lines_bend_and_any_leak_alone": {"permittivity": 0.02, "inverse_capacitance_m2_per_F": 0.02}, "static_permittivity": 12.4, "inverse_interface_capacitance_m2_per_F": 0.2, "added_oxide_thickness_A": 0.1}, "with_frozen_ions": {"method": "r²SCAN+rVV10, on 3×3 k-points with 0.15 eV of Gaussian smearing. A charged sheet over the film draws in 3×10¹² electrons per cm², and the values come from a straight line through the potential's change in the film. The ions are frozen.", "program": "Our DFT code (PAW, 500 eV)", "known_error": "The permittivity was 5% too high on average, against 36 measured crystals. This inverse capacitance wasn't compared with measurements. A k-mesh twice as fine moved it by up to 0.3 m²/F on ten electrodes. VASP repeated it within 0.5 on five of the six stacks that had a value in both codes.", "errors_from_the_lines_bend_and_any_leak_alone": {"permittivity": 0.003, "inverse_capacitance_m2_per_F": 0.02}, "electronic_permittivity": 3.93, "inverse_interface_capacitance_m2_per_F": 0.3, "added_oxide_thickness_A": 0.1}, "bulk_crystal": {"method": "The dielectric response of the film's bulk crystal in r²SCAN+rVV10, along the film's normal, at 0 K and in a fixed cell", "program": "our DFT code", "known_error": "Against measurements, the electronic value was 5% too high on average (41 crystals). The static one was a median of 5% off (43), but up to 60% too high where a mode is soft, and over three times too high in rutile.", "pressure_at_this_lattice_GPa": 4.4, "static_permittivity": 11.8, "electronic_permittivity": 3.94}, "structure": {"about": "As relaxed above. The first 140 atoms are the film's.", "cell_in_the_plane_A": [[8.868, 0.0], [-2.956, 8.36]], "symbols": "O Lu O O Lu Lu O O Lu O Lu O O O Lu Lu O O O Lu O Lu O O Lu Lu O O Lu O Lu O O O Lu Lu O O O Lu O Lu O O Lu Lu O O Lu O Lu O O O Lu Lu O O O Lu O Lu O O Lu Lu O O Lu O Lu O O O Lu Lu O O O Lu O Lu O O Lu Lu O O Lu O Lu O O O Lu Lu O O O Lu O Lu O O Lu Lu O O Lu O Lu O O O Lu Lu O O O Lu O Lu O O Lu Lu O O Lu O Lu O O O Lu Lu O O O Lu Au Au Au Au Au Au Au Au Au Au Au Au Au Au Au Au Au Au Au Au Au Au Au Au Au Au Au Au Au Au Au Au Au Au Au Au Au Au Au Au Au Au", "positions_A": "3.82 8.19 40.67; 7.17 4.27 40.45; -2.17 6.35 40.59; 3.52 1.42 40.45; 4.47 6.21 40.26; 1.53 2.01 40.22; -0.56 2.45 40.40; 2.33 5.93 40.07; 1.78 8.09 40.08; 5.18 4.07 40.03; 7.61 0.87 38.97; 2.15 3.28 38.72; -0.82 4.82 38.66; 0.99 0.74 38.67; -1.63 6.94 38.57; 4.28 2.72 38.65; 0.49 7.34 38.42; 4.98 7.05 38.38; 5.50 0.92 38.42; 1.34 5.28 38.31; 5.22 3.97 37.06; 1.30 2.11 36.92; 7.91 1.91 36.98; 2.55 6.29 36.78; 4.47 -0.11 36.70; 7.41 4.06 36.68; 3.43 1.83 36.66; -1.94 6.22 36.47; 4.67 6.03 36.47; 0.75 4.13 36.37; 4.64 2.88 35.14; 0.49 7.20 35.04; 1.01 1.12 35.03; 5.49 0.79 34.95; 7.61 1.21 34.89; 1.70 5.38 34.87; 4.97 7.42 34.79; 6.76 3.31 34.71; 3.82 4.84 34.71; -1.64 7.33 34.62; 0.85 4.06 33.36; 4.28 0.03 33.28; 3.69 2.22 33.28; 6.65 5.83 33.12; 1.50 1.97 33.03; 4.46 6.15 33.04; 2.28 6.47 32.95; 8.17 1.72 32.81; -1.27 3.91 32.79; 2.16 -0.12 32.71; 1.70 4.97 31.44; 5.11 7.46 31.36; 5.10 0.63 31.35; 3.96 4.88 31.28; 4.26 2.73 31.20; -1.64 6.92 31.20; 6.39 3.16 31.11; 2.00 2.82 31.04; -0.43 5.10 31.03; 7.23 1.06 30.95; -0.68 8.16 29.68; 4.27 6.28 29.61; 2.00 6.09 29.59; -0.42 2.10 29.45; 7.42 4.06 29.36; 4.46 -0.12 29.36; 6.39 6.01 29.27; 3.97 2.03 29.12; 1.70 1.84 29.11; 6.65 -0.04 29.03; -1.26 7.06 27.77; 6.39 3.01 27.68; 3.97 5.29 27.68; -0.42 4.96 27.61; 1.71 5.39 27.52; 7.61 1.19 27.52; 2.01 3.24 27.43; 0.87 7.49 27.37; 0.86 0.65 27.35; 4.27 3.15 27.27; 3.81 8.24 26.01; 7.23 4.20 25.93; -2.21 6.40 25.92; 3.69 1.65 25.77; 4.46 6.15 25.68; 1.51 1.97 25.68; -0.68 2.28 25.60; 2.27 5.90 25.45; 1.69 8.10 25.44; 5.12 4.06 25.36; 7.61 0.79 24.09; 2.15 3.28 24.00; -0.81 4.80 24.00; 1.01 0.70 23.93; -1.65 6.91 23.85; 4.27 2.74 23.84; 0.48 7.34 23.76; 4.95 7.00 23.69; 5.49 0.92 23.68; 1.32 5.24 23.60; 5.24 3.98 22.33; 1.32 2.09 22.25; 7.92 1.90 22.24; 2.53 6.28 22.09; 4.46 -0.12 22.01; -1.45 4.06 22.00; 3.44 1.83 21.92; -1.94 6.21 21.77; 4.66 6.02 21.75; 0.74 4.13 21.67; 4.66 2.89 20.41; 0.48 7.18 20.34; 1.02 1.10 20.31; 5.50 0.77 20.27; 7.61 1.21 20.17; 1.72 5.36 20.17; 4.98 7.43 20.09; 6.79 3.32 20.00; 3.83 4.85 20.01; -1.65 7.32 19.94; 0.90 4.04 18.62; 4.29 -0.01 18.60; 3.66 2.16 18.62; 6.65 5.84 18.40; 1.49 1.93 18.30; 4.44 6.17 18.26; 2.27 6.46 18.26; 8.17 1.72 18.09; -1.26 3.92 18.04; -0.78 8.20 17.95; 1.74 4.93 16.80; 5.20 7.54 16.65; 5.20 0.61 16.73; 3.90 4.71 16.86; 4.21 2.65 16.59; -1.62 6.87 16.58; 6.34 3.12 16.51; 2.01 2.76 16.35; -0.37 5.15 16.36; 7.16 1.10 16.31; 5.47 7.84 6.00; 3.99 5.75 7.19; 5.47 7.85 8.78; 3.97 5.75 10.14; 5.41 7.79 11.53; 3.84 5.64 13.17; 5.38 7.65 14.26; 5.47 3.66 6.00; 3.99 1.57 7.19; 5.47 3.67 8.78; 4.02 1.59 10.13; 5.48 3.73 11.56; 4.13 1.65 13.05; 5.63 3.85 14.29; 2.51 7.84 6.00; 1.03 5.75 7.19; 2.51 7.85 8.78; 1.03 5.76 10.14; 2.53 7.85 11.60; 1.03 5.77 13.06; 2.38 7.78 14.41; 2.51 3.66 6.00; 1.03 1.57 7.19; 2.51 3.67 8.78; 1.01 1.59 10.13; 2.50 3.63 11.54; 0.84 1.50 13.04; 2.39 3.46 14.22; -0.45 7.84 6.00; -1.92 5.75 7.19; -0.45 7.85 8.78; -1.91 5.75 10.10; -0.43 7.92 11.49; -1.81 5.86 12.99; -0.40 8.03 14.23; -0.45 3.66 6.00; 6.94 1.57 7.19; -0.45 3.67 8.78; 6.94 1.59 10.17; -0.46 3.66 11.60; 6.94 1.56 13.22; -0.44 3.73 14.40"}, "run_times": ["structure search with the learned potential PET-MAD and D3 (182 atoms): 245 s on 16 vCPUs (Intel Xeon).", "r²SCAN+rVV10 relaxation of the stack in our DFT code (182 atoms): 886 s on 32 vCPUs (AMD EPYC).", "r²SCAN+rVV10 gating of the stack with frozen ions in our DFT code (182 atoms): 1,262 s on 32 vCPUs (AMD EPYC).", "r²SCAN+rVV10 gating of the stack with relaxed ions in our DFT code (182 atoms): 4,589 s on 60 vCPUs (Intel Xeon).", "r²SCAN+rVV10 dielectric response of the bulk crystal in our DFT code (40 atoms): 186 s on 32 vCPUs (AMD EPYC)."]}